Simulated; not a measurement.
{"formula": "La3AgAl2", "space_group": "P4/mmm", "property": "electric field gradients and quadrupole couplings", "method": {"name": "r²SCAN", "program": "dft", "known_error": "In our tests on 74 crystals, 83 quadrupole couplings of various elements lay typically 10% from the measured ones, and within 25% four times in five, though small ones can be far off."}, "notes": ["The gradients are for atoms at rest. Vzz is the tensor's principal value of largest size. A coupling is the size of eQVzz/h, for the isotope's tabulated quadrupole moment Q (Stone, IAEA, INDC(NDS)-0833, 2021). A site's number counts its element's sites in the structure's order."], "caution": "Some of these results are doubtful; see the notes after them.", "structure": {"cell": {"a": 3.694, "c": 12.163}, "sites": [["La", "1a", 0, 0, 0], ["La", "2g", 0, 0, 0.3305], ["Ag", "1d", 0.5, 0.5, 0.5], ["Al", "2h", 0.5, 0.5, 0.1709]], "relaxed_in": "r²SCAN", "starting_structure": "a calculated one from the Alexandria database"}, "values": {"sites": {"La1": {"Vzz_1e21_V_per_m2": -8.65, "asymmetry": 0.0, "isotope": "139La", "quadrupole_coupling_size_MHz": 43.1, "highest_NQR_line_MHz": 9.23}, "La2": {"Vzz_1e21_V_per_m2": -4.87, "asymmetry": 0.0, "isotope": "139La", "quadrupole_coupling_size_MHz": 24.2, "highest_NQR_line_MHz": 5.19}, "Ag": {"Vzz_1e21_V_per_m2": null}, "Al": {"Vzz_1e21_V_per_m2": -1.58, "asymmetry": 0.0, "Vzz_axis": "along c", "isotope": "27Al", "quadrupole_coupling_size_MHz": 5.59, "highest_NQR_line_MHz": 1.68}}}, "ground_state": {"method": "r²SCAN", "program": "dft", "energy_above_hull_meV_per_atom": 56, "magnetic_order": "none"}, "notes_on_the_results": {"notes": ["In 10²¹ V/m², Vzz comes out as −0.12 (asymmetry 0.00) at Ag. That isn't given as a value, since it changes much with the k-points.", "By Löwdin's projections, Al's p orbital along the axis of Vzz holds 0.79 electrons, and the two across it 0.67 each on average. These counts move charge from anions to cations, so they compare only between sites with like neighbours, and to about 0.03 electron. In our tests an imbalance of under 0.2 electron followed the gradient poorly.", "At La1 and La2, a coarser mesh of k-points may change the gradient by up to a quarter, or by 0.04 × 10²¹ V/m² where it is small."]}, "run_times": {"this_property": ["r²SCAN single point with electric field gradients (6 atoms, 2,420 k-points): 10 s on 16 vCPUs (AMD EPYC).", "r²SCAN single point with electric field gradients (6 atoms, 1,152 k-points): 17 s on 4 vCPUs (AMD EPYC).", "r²SCAN single point (6 atoms, 512 k-points): 13 s on 4 vCPUs (AMD EPYC).", "Together these used 4.7 vCPU-minutes."]}}